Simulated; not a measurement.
{"formula": "SrCoO3", "space_group": "C2/c", "property": "electric field gradients and quadrupole couplings", "method": {"name": "r²SCAN+U (U = 2.3 eV on Co)", "program": "dft", "known_error": "In our tests on 74 crystals, none a known magnet or with a U, 83 quadrupole couplings lay typically 10% from the measured ones, but small ones can be far off, and in four salts with nearly degenerate d orbitals Fe's Mössbauer splittings were mostly 1.6 to 3 times too large."}, "notes": ["The gradients are for atoms at rest. Vzz is the tensor's principal value of largest size. A coupling is the size of eQVzz/h, for the isotope's tabulated quadrupole moment Q (Stone, IAEA, INDC(NDS)-0833, 2021). A site's number counts its element's sites in the structure's order.", "The gradients are those of the magnetic state, whose order, uneven filling of the orbitals or slight distortion can give a site a gradient or an asymmetry that the structure's symmetry forbids. Where it makes a site's atoms differ, the largest is given. An NQR line leaves out the hyperfine field of that order, which would split it.", "The remaining notes are on the crystal's structure and ground state.", "In our tests on oxides, the gap in r²SCAN with a U missed measured ones by 0.5 eV on average, and was about as often too wide as too narrow.", "r²SCAN+U can choose the wrong magnetic order, or give one to a crystal that really has none."], "caution": "The crystal's structure or ground state is in some doubt; see the notes after the results.", "structure": {"cell": {"a": 5.441, "b": 9.309, "c": 4.824, "beta": 98.29}, "sites": [["Sr", "4e", 0, 0.3333, 0.25], ["Co", "4a", 0, 0, 0], ["O", "4e", 0, 0.8463, 0.25], ["O", "8f", 0.2304, 0.0764, 0.3001]], "relaxed_in": "r²SCAN+U (U = 2.3 eV on Co)", "starting_structure": "a calculated one from the Alexandria database"}, "values": {"sites": {"Sr": {"Vzz_1e21_V_per_m2": 5.71, "asymmetry": 0.27, "isotope": "87Sr", "quadrupole_coupling_size_MHz": 42.1, "highest_NQR_line_MHz": 6.98}, "Co": {"Vzz_1e21_V_per_m2": -13.7, "asymmetry": 0.26, "Vzz_axis": "at 79° to its shortest bond (to O)", "isotope": "59Co", "quadrupole_coupling_size_MHz": 139, "highest_NQR_line_MHz": 29.7}, "O1": {"Vzz_1e21_V_per_m2": -9.98, "asymmetry": 0.0, "isotope": "17O", "quadrupole_coupling_size_MHz": 6.18, "highest_NQR_line_MHz": 1.85}, "O2": {"Vzz_1e21_V_per_m2": -8.44, "asymmetry": 0.06, "isotope": "17O", "quadrupole_coupling_size_MHz": 5.22, "highest_NQR_line_MHz": 1.57}}}, "ground_state": {"method": "r²SCAN+U", "program": "dft", "energy_above_hull_meV_per_atom": 7, "magnetic_order": "antiferromagnetic"}, "notes_on_the_results": {"notes": ["By Löwdin's projections, Co's d orbitals hold 7.13 electrons, and dxy + dx²−y² − (dxz + dyz)/2 − dz² is −0.50, with z along the axis of Vzz. These counts move charge from anions to cations, so they compare only between sites with like neighbours, and to about 0.03 electron. A positive imbalance makes Vzz more positive, but uneven p orbitals, which aren't counted, often outweigh it.", "The remaining notes are on the crystal's structure and ground state.", "The electrons with a U may settle in several states, and this is the lowest that a search found in this cell."]}, "run_times": {"this_property": ["r²SCAN+U single point with electric field gradients (20 atoms, 168 k-points, spin-polarised): 25 s on 16 vCPUs (AMD EPYC).", "r²SCAN+U single point (20 atoms, 168 k-points, spin-polarised): 34 s on 16 vCPUs (AMD EPYC).", "Together these used 16 vCPU-minutes."]}}